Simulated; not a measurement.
{"material": "amorphous Tb₀.₆Sc₀.₄O₁.₅ on 4H-SiC", "family": "amorphous insulators on GaN and silicon carbide", "design": {"channel": "4H-SiC", "host": "Tb", "guest": "Sc", "share": 0.4, "nitrogen": 0}, "what": "one cell of amorphous Tb₀.₆Sc₀.₄O₁.₅", "formula": "Sc16Tb24O60", "method": "Quenched from the melt with the learned potential PET-MAD, which also gave the vibrations, and relaxed with its cell in r²SCAN (our DFT code). The gap with vibrations is from one snapshot, so its difference from the gap at rest is noisy. A gap is at Γ. It passes over one filled level for every 20 anions, and up to as many empty ones that are spread over fewer than ten atoms. The optical permittivity is from r²SCAN in VASP.", "check_against_measurements": {"summary": "Barriers for holes were compared with 18 photoemission values from three groups, mostly of simple oxides on GaN. A change of insulator within one group's values was 0.63 eV off, against 1.03 eV for predicting no change, but among the metal oxides alone it was hardly better than predicting no change. Barriers for electrons failed the same check (1.6 eV off, no better than no change), and oxynitrides, the interface's own dipole and the other properties are unchecked.", "properties": {"barrier for holes": {"bar": "missed, with an error in a change of 0.63 eV, where 0.5 was allowed and predicting no change gives 1.03", "least_change_taken_as_resolved": "0.65 eV"}}, "failed": {"barrier for electrons": "an error in a change of 1.63 eV, against a bar of 0.50 and 1.60 for predicting no change"}}, "known_limit": "Against 12 measured cases on GaN and SiC, ten of this method's conduction edges were within about 0.8 eV, as often high as low. MgO's was about 3 eV too low, and that of an oxide of Al and Ti 1.5 eV too high. So a change in the barrier for electrons between insulators was no better than predicting none. Where our DFT code holds a lanthanide's 4f shell in the core, it uses pslibrary's PAW files with an added f projector. That projector was set by agreement with VASP, so a repeat in VASP isn't wholly independent.", "caveats": ["The learned potential treated Tb as Y. DFT has Tb with its 4f shell in the core, so the edges leave out any 4f levels.", "By our own rule, a cell is partly crystallised if its cations' strongest Bragg peak is over half a perfect crystal's. Glassy ones have 0.15 to 0.4 of it, and some lie between.", "The hybrid's gaps of these glasses can miss those of real films by about 2 eV either way. Silica's is 9.9 eV against a measured 8.9 (Afanas'ev and Stesmans, 2000), and MgO's barriers on GaN are 2.3 eV for holes and 0.1 for electrons, against a measured 1.2 and 2.8 (Supardan and colleagues, 2019)."], "quench_ps": 13.8, "partly_crystallised": false, "density_g_cm3": 6.508, "optical_permittivity_zz": 4.034, "gap_ev": {"r2scan": 4.115, "hse06": 5.126, "dielectric_dependent_pbe0": 5.844, "dielectric_dependent_pbe0_with_vibrations": 5.722}, "cations": {"Sc": {"anions_around": 5.625, "median_bond_angstrom": 2.091}, "Tb": {"anions_around": 6.458, "median_bond_angstrom": 2.323}}, "largest_force_left_ev_angstrom": 0.045, "structure_from_learned_potential": {"lattice_angstrom": [[11.179, 0.0, 0.0], [0.0, 11.179, 0.0], [0.0, 0.0, 11.179]], "sites_fractional": [["O", 0.658, 0.5359, 0.5691], ["Tb", 0.0035, 0.3031, 0.7039], ["O", 0.966, 0.8966, 0.5822], ["O", 0.3008, 0.2895, 0.0226], ["Tb", 0.9699, 0.8345, 0.3819], ["Tb", 0.1057, 0.053, 0.5975], ["O", 0.4262, 0.6785, 0.6675], ["Tb", 0.4538, 0.0717, 0.5943], ["O", 0.2062, 0.6682, 0.801], ["O", 0.0644, 0.6679, 0.3017], ["Sc", 0.1051, 0.8809, 0.0181], ["O", 0.57, 0.5204, 0.1165], ["Tb", 0.2968, 0.2807, 0.4207], ["O", 0.9623, 0.4499, 0.5598], ["O", 0.2484, 0.8422, 0.1519], ["Sc", 0.1875, 0.68, 0.1747], ["Sc", 0.9439, 0.3176, 0.0943], ["Tb", 0.9342, 0.3159, 0.4084], ["O", 0.4947, 0.2107, 0.4195], ["Sc", 0.6898, 0.4191, 0.2158], ["O", 0.3969, 0.6987, 0.3865], ["O", 0.8494, 0.4831, 0.3119], ["Tb", 0.44, 0.557, 0.2585], ["Sc", 0.617, 0.678, 0.0388], ["O", 0.7388, 0.7625, 0.7157], ["O", 0.0655, 0.4448, 0.0888], ["O", 0.2218, 0.8828, 0.655], ["O", 0.7473, 0.2747, 0.4733], ["O", 0.0455, 0.2194, 0.5259], ["Tb", 0.7281, 0.3688, 0.9116], ["Tb", 0.9162, 0.6069, 0.165], ["O", 0.1641, 0.6568, 0.5475], ["Sc", 0.4901, 0.2779, 0.8021], ["O", 0.6584, 0.0518, 0.5699], ["O", 0.7923, 0.7169, 0.0614], ["O", 0.8853, 0.1212, 0.7006], ["O", 0.1359, 0.4304, 0.7635], ["O", 0.0981, 0.0641, 0.0327], ["O", 0.9595, 0.2117, 0.2382], ["Tb", 0.7878, 0.9039, 0.1711], ["Tb", 0.4281, 0.4947, 0.9668], ["Sc", 0.398, 0.8578, 0.0525], ["Sc", 0.3281, 0.8096, 0.7852], ["O", 0.1417, 0.4181, 0.3606], ["O", 0.3891, 0.371, 0.2477], ["O", 0.815, 0.7321, 0.2846], ["Tb", 0.669, 0.1181, 0.3689], ["O", 0.8115, 0.4399, 0.0798], ["Tb", 0.9406, 0.0792, 0.8835], ["Tb", 0.0951, 0.0674, 0.2371], ["O", 0.6334, 0.7576, 0.4594], ["O", 0.4511, 0.0366, 0.0374], ["O", 0.4307, 0.7084, 0.9324], ["O", 0.6295, 0.8247, 0.9308], ["O", 0.7954, 0.9801, 0.9786], ["O", 0.6488, 0.2503, 0.2115], ["O", 0.5558, 0.2719, 0.6401], ["Tb", 0.0573, 0.7617, 0.6911], ["Sc", 0.7329, 0.2034, 0.6589], ["O", 0.2807, 0.1392, 0.5498], ["O", 0.3964, 0.4308, 0.7929], ["O", 0.4144, 0.1225, 0.7954], ["Sc", 0.571, 0.7271, 0.7858], ["O", 0.267, 0.9093, 0.9241], ["O", 0.2928, 0.5479, 0.1149], ["Tb", 0.4627, 0.2187, 0.1371], ["O", 0.8212, 0.968, 0.3775], ["Sc", 0.7543, 0.6195, 0.4082], ["Tb", 0.2712, 0.8279, 0.4718], ["O", 0.0673, 0.6952, 0.0479], ["Tb", 0.2829, 0.5262, 0.6703], ["O", 0.8958, 0.6748, 0.513], ["O", 0.4067, 0.4608, 0.5091], ["O", 0.5394, 0.3261, 0.9758], ["Tb", 0.7653, 0.8917, 0.5634], ["O", 0.4305, 0.934, 0.451], ["O", 0.5048, 0.7545, 0.1696], ["Sc", 0.0576, 0.5555, 0.4482], ["O", 0.9439, 0.6343, 0.8099], ["Tb", 0.2549, 0.1195, 0.915], ["O", 0.6053, 0.5073, 0.3535], ["O", 0.006, 0.8816, 0.8615], ["O", 0.8073, 0.3708, 0.733], ["O", 0.6373, 0.5708, 0.8793], ["O", 0.1329, 0.9486, 0.4006], ["Tb", 0.0917, 0.5489, 0.9074], ["Sc", 0.5283, 0.8424, 0.3357], ["Tb", 0.8306, 0.7938, 0.8895], ["Sc", 0.5081, 0.6243, 0.5208], ["O", 0.1141, 0.1418, 0.7822], ["Sc", 0.5733, 0.3654, 0.4923], ["O", 0.24, 0.1959, 0.2487], ["O", 0.6636, 0.1866, 0.8313], ["O", 0.9876, 0.9033, 0.1815], ["O", 0.9122, 0.2685, 0.932], ["Tb", 0.5841, 0.0145, 0.8899], ["Sc", 0.2227, 0.3671, 0.1685], ["O", 0.6157, 0.9709, 0.2474], ["Tb", 0.8221, 0.5559, 0.67], ["O", 0.4918, 0.8972, 0.7504]]}, "structure_after_r2scan": {"lattice_angstrom": [[11.103, 0.272, 0.239], [0.272, 10.937, 0.067], [0.239, 0.067, 11.555]], "sites_fractional": [["O", 0.6575, 0.5331, 0.5648], ["Tb", 0.0108, 0.3119, 0.6978], ["O", 0.9599, 0.8931, 0.5748], ["O", 0.2966, 0.3036, 0.0354], ["Tb", 0.9649, 0.836, 0.3778], ["Tb", 0.089, 0.0468, 0.6056], ["O", 0.4328, 0.6812, 0.6804], ["Tb", 0.4648, 0.0912, 0.6095], ["O", 0.2048, 0.6699, 0.8013], ["O", 0.0547, 0.6587, 0.2979], ["Sc", 0.1005, 0.8845, 0.9929], ["O", 0.5607, 0.5154, 0.1262], ["Tb", 0.278, 0.2531, 0.4183], ["O", 0.9525, 0.4423, 0.552], ["O", 0.2378, 0.8666, 0.1373], ["Sc", 0.1703, 0.7053, 0.1733], ["Sc", 0.9578, 0.3029, 0.0853], ["Tb", 0.9362, 0.3021, 0.4048], ["O", 0.4798, 0.2221, 0.4496], ["Sc", 0.6857, 0.4103, 0.2208], ["O", 0.4082, 0.7287, 0.3952], ["O", 0.8502, 0.4717, 0.3116], ["Tb", 0.4293, 0.5612, 0.2787], ["Sc", 0.6134, 0.6718, 0.0442], ["O", 0.7328, 0.7588, 0.7208], ["O", 0.0622, 0.4426, 0.0867], ["O", 0.2164, 0.871, 0.645], ["O", 0.7443, 0.267, 0.471], ["O", 0.079, 0.2257, 0.5194], ["Tb", 0.7349, 0.3741, 0.9159], ["Tb", 0.9145, 0.595, 0.1648], ["O", 0.1562, 0.6251, 0.5553], ["Sc", 0.5037, 0.2901, 0.8117], ["O", 0.6639, 0.0547, 0.5927], ["O", 0.79, 0.7118, 0.0604], ["O", 0.9035, 0.1313, 0.6845], ["O", 0.1484, 0.4219, 0.7644], ["O", 0.081, 0.0716, 0.0187], ["O", 0.9827, 0.2094, 0.2333], ["Tb", 0.7899, 0.9026, 0.1598], ["Tb", 0.4144, 0.4855, 0.9933], ["Sc", 0.3973, 0.858, 0.0453], ["Sc", 0.32, 0.814, 0.7758], ["O", 0.1319, 0.4037, 0.3527], ["O", 0.3784, 0.3705, 0.2599], ["O", 0.8011, 0.7288, 0.2797], ["Tb", 0.6472, 0.1063, 0.3773], ["O", 0.8126, 0.4233, 0.0878], ["Tb", 0.9289, 0.0849, 0.8701], ["Tb", 0.1154, 0.0487, 0.2169], ["O", 0.6394, 0.7559, 0.4629], ["O", 0.4409, 0.0388, 0.0274], ["O", 0.4312, 0.6972, 0.9444], ["O", 0.6192, 0.8237, 0.9369], ["O", 0.7921, 0.9764, 0.9708], ["O", 0.6323, 0.2455, 0.2295], ["O", 0.5596, 0.2852, 0.6484], ["Tb", 0.0565, 0.7501, 0.6786], ["Sc", 0.7389, 0.2108, 0.655], ["O", 0.2844, 0.0844, 0.5362], ["O", 0.4026, 0.4428, 0.814], ["O", 0.4172, 0.1416, 0.7988], ["Sc", 0.565, 0.7221, 0.7998], ["O", 0.2637, 0.9169, 0.9138], ["O", 0.2809, 0.5598, 0.1426], ["Tb", 0.4553, 0.2082, 0.1435], ["O", 0.8035, 0.9619, 0.3802], ["Sc", 0.7557, 0.6099, 0.4065], ["Tb", 0.2994, 0.893, 0.4666], ["O", 0.0657, 0.6995, 0.0404], ["Tb", 0.2937, 0.5257, 0.6755], ["O", 0.8915, 0.6743, 0.5059], ["O", 0.4113, 0.4855, 0.5088], ["O", 0.5444, 0.3185, 0.984], ["Tb", 0.7573, 0.8803, 0.5635], ["O", 0.4872, 0.9646, 0.4395], ["O", 0.5005, 0.7601, 0.1692], ["Sc", 0.0539, 0.5493, 0.4477], ["O", 0.9448, 0.6238, 0.8039], ["Tb", 0.2507, 0.1328, 0.9127], ["O", 0.6052, 0.51, 0.3537], ["O", 0.0016, 0.8817, 0.848], ["O", 0.8081, 0.3723, 0.7336], ["O", 0.6593, 0.5721, 0.8836], ["O", 0.1309, 0.9446, 0.3858], ["Tb", 0.0913, 0.5441, 0.9041], ["Sc", 0.5529, 0.8397, 0.3263], ["Tb", 0.8266, 0.7844, 0.8874], ["Sc", 0.5092, 0.6409, 0.5266], ["O", 0.119, 0.138, 0.7759], ["Sc", 0.57, 0.3727, 0.4955], ["O", 0.2656, 0.1701, 0.2482], ["O", 0.6803, 0.1866, 0.8291], ["O", 0.9878, 0.897, 0.1814], ["O", 0.9256, 0.2794, 0.9209], ["Tb", 0.583, 0.0173, 0.8875], ["Sc", 0.2144, 0.3806, 0.1857], ["O", 0.6159, 0.9804, 0.229], ["Tb", 0.8136, 0.5581, 0.6677], ["O", 0.4861, 0.9012, 0.7573]]}, "run_times": ["r²SCAN and HSE06 on the channel's crystal in our DFT code (8 atoms): 8 s on 16 vCPUs (Intel Xeon).", "melt, quench and vibrations of the glass with PET-MAD, 6 runs (100 atoms): 1,841 to 5,750 s each on 4 vCPUs (AMD EPYC).", "r²SCAN relaxation of the glass in our DFT code, 6 runs (100 atoms): 122 to 673 s each on 16 vCPUs (AMD EPYC, Intel Xeon).", "levels of the glass in our DFT code, once with HSE06 and twice with dielectric-dependent PBE0, 6 runs (100 atoms): 209 to 408 s each on 16 vCPUs (AMD EPYC, Intel Xeon).", "melt and quench of the insulator on the channel with PET-MAD, 10 runs (275 atoms): 703 to 1,773 s each on 16 vCPUs (AMD EPYC, Intel Xeon).", "r²SCAN relaxation of the stack in our DFT code, 10 runs (371 atoms): 225 to 680 s each on 16 vCPUs (AMD EPYC, Intel Xeon)."]}